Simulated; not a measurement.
{"formula": "V2O5", "space_group": "C2/c", "property": "Seebeck coefficient against doping and temperature", "of": {"carriers": "holes"}, "method": {"name": "Boltzmann equation at a constant relaxation time, on r²SCAN's bands with spin–orbit coupling", "program": "The DFT code and BoltzTraP2 26.3.1"}, "notes": ["BoltzTraP2 interpolated the bands from 354 k-points that symmetry leaves distinct, and misses further points near the edges by about 2 meV.", "Each mass is that of one parabolic band with as many holes and the same conductivity or Seebeck coefficient.", "The values without an axis are for grains of all orientations side by side. In so low a symmetry the axes are the conductivity's principal ones, which are found anew at each doping and temperature.", "While one sign of carrier conducts, the coefficient depends on how the relaxation time changes with energy, and not on its length. The second set of values has scattering in proportion to the density of states, which in doped crystals missed measurements by more, nearly always falling short, and sometimes had the wrong sign.", "Doping only moves the Fermi level in the static crystal's bands, which is crude at 10²¹ per cm³. Phonon drag and polarons are left out, and whether the crystal can be so doped or so heated isn't calculated.", "The remaining notes are on the crystal's structure and ground state.", "A real form can lie above another if it is made at high pressure or temperature. DFT can also misrank two forms, as r²SCAN puts rutile above anatase, and hcp Co above bcc.", "The gap in r²SCAN is typically 20 to 30% too narrow, by our tests."], "caution": "Some of these results are doubtful; see the notes after them.", "values": {"net_doping_per_cm3": [1e+18, 1e+19, 1e+20, 1e+21], "seebeck_coefficient_microvolt_per_K": {"300 K": [642, 444, 251, 88], "600 K": [738, 540, 344, 166], "900 K": [802, 606, 409, 223]}, "seebeck_coefficient_with_scattering_by_density_of_states_microvolt_per_K": {"300 K": [590, 393, 204, 52], "600 K": [679, 481, 284, 102], "900 K": [728, 533, 336, 147]}, "seebeck_coefficient_by_axis_microvolt_per_K": {"best conducting": {"300 K": [656, 458, 263, 97], "600 K": [744, 546, 349, 164], "900 K": [795, 598, 400, 209]}, "second": {"300 K": [624, 426, 233, 81], "600 K": [735, 537, 342, 177], "900 K": [819, 625, 429, 251]}, "third": {"300 K": [645, 447, 252, 76], "600 K": [729, 530, 334, 152], "900 K": [789, 592, 394, 206]}}, "conductivity_over_relaxation_time_1e18_per_ohm_m_s": {"300 K": [0.012, 0.12, 1.2, 10], "600 K": [0.01, 0.1, 1.0, 9.1], "900 K": [0.0086, 0.086, 0.85, 8.0]}, "conductivity_over_relaxation_time_by_axis_1e18_per_ohm_m_s": {"best conducting": {"300 K": [0.016, 0.16, 1.6, 16], "600 K": [0.015, 0.15, 1.5, 14], "900 K": [0.013, 0.13, 1.3, 12]}, "second": {"300 K": [0.013, 0.13, 1.2, 9.2], "600 K": [0.0099, 0.099, 0.97, 8.5], "900 K": [0.0088, 0.088, 0.88, 8.4]}, "third": {"300 K": [0.0065, 0.065, 0.64, 5.4], "600 K": [0.0053, 0.053, 0.52, 4.5], "900 K": [0.0043, 0.043, 0.42, 3.8]}}, "undoped_seebeck_coefficient_microvolt_per_K": {"900 K": -322}, "undoped_seebeck_coefficient_with_scattering_by_density_of_states_microvolt_per_K": {"900 K": -442}, "undoped_seebeck_coefficient_by_axis_microvolt_per_K": {"best conducting": {"900 K": -650}, "second": {"900 K": 124}, "third": {"900 K": 318}}, "undoped_conductivity_over_relaxation_time_1e18_per_ohm_m_s": {"900 K": 0.0006}, "undoped_conductivity_over_relaxation_time_by_axis_1e18_per_ohm_m_s": {"best conducting": {"900 K": 0.0011}, "second": {"900 K": 0.00056}, "third": {"900 K": 0.00016}}, "undoped_carriers_of_each_sign_per_cm3": {"900 K": 2.4e+16}, "fermi_level_below_the_valence_band_top_eV": {"300 K": [-0.13, -0.07, -0.01, 0.1], "600 K": [-0.32, -0.2, -0.08, 0.07], "900 K": [-0.54, -0.36, -0.18, 0.02]}, "conductivity_mass_in_electron_masses": {"300 K": [2.3, 2.3, 2.4, 2.8], "600 K": [2.8, 2.8, 2.8, 3.1], "900 K": [3.3, 3.3, 3.3, 3.5]}, "seebeck_mass_in_electron_masses": {"300 K": [3.2, 3.2, 3.2, 3.1], "600 K": [3.3, 3.3, 3.4, 3.5], "900 K": [3.7, 3.7, 3.7, 3.9]}, "highest_power_factor_over_relaxation_time_1e10_W_per_m_K2_s": {"300 K": 9.3, "600 K": 25, "900 K": 40}, "doping_at_that_power_factor_per_cm3": {"300 K": 4e+20, "600 K": 1e+21, "900 K": 1e+21}, "seebeck_coefficient_at_that_power_factor_microvolt_per_K": {"300 K": 154, "600 K": 166, "900 K": 223}, "gap_of_these_bands_eV": 1.64}, "structure": {"cell": {"a": 11.847, "b": 4.647, "c": 5.344, "beta": 103.82}, "sites": [["V", "8f", 0.1413, 0.239, 0.2401], ["O", "4e", 0, 0.1146, 0.25], ["O", "8f", 0.1094, 0.4378, 0.9822], ["O", "8f", 0.2039, 0.0679, 0.6327]], "relaxed_in": "r²SCAN", "starting_structure": "a calculated one from the Materials Project"}, "ground_state": {"method": "r²SCAN", "program": "dft", "energy_above_hull_meV_per_atom": 49, "magnetic_order": "none"}, "notes_on_the_results": {"notes": ["The bands have a gap of 1.64 eV, against a gap of 1.64 eV without spin–orbit coupling.", "Within 0.3 eV of their top, the valence bands have maxima at a point near k = (0.31, 0, −0.1) (2 valleys), at a point near k = (0.5, 0, 0.21) (2 valleys, 0.24 eV lower) and at a point near k = (0.64, 0, −0.35) (2 valleys, 0.28 eV lower). Here k is in the reciprocal axes of the conventional cell. Valleys with a barrier of under 15 meV between them count as one.", "The undoped values hang on the gap, and the coefficient above all on the assumption that electrons and holes have the same relaxation time. At 900 K they hold only for a perfect crystal, since a real one's defects can outnumber so few carriers. At 900 K the coefficient can be tens of μV/K off, since the sums count no state over 18 kT from the Fermi level. At 300 and 600 K the gap is too wide for the sums to give them.", "The highest power factor is sought among the dopings of 10¹⁷ to 10²¹ per cm³ that give the coefficient the carriers' own sign, and leave the Fermi level within 0.5 eV of the gap. At 600 and 900 K it is still rising at one of those limits.", "The remaining notes are on the crystal's structure and ground state.", "The crystal lies 49 meV per atom above another structure of this formula, one from our own calculations in space group P4/n."], "on_the_method": {"known_error": "In our only tests with gaps over 1 eV in r²SCAN, on three oxides and TiCoSb, whose gaps reach 2.2 eV, it fell short of all 14 measured coefficients, typically by a third."}}, "run_times": {"this_property": ["r²SCAN+SOC single point with band energies, 3 runs (14 atoms, 64 k-points): from 8 s (bands at 39 k-points) to 29 s (bands at 275 k-points) on 16 vCPUs (AMD EPYC), summing to 50 s.", "BoltzTraP2, band interpolation and Boltzmann transport (14 atoms, 12 bands, 354 irreducible k-points): 7 s on 4 vCPUs (AMD EPYC).", "BoltzTraP2, band interpolation and search for valleys (14 atoms, 12 bands, 354 irreducible k-points): 3 s on 4 vCPUs (AMD EPYC).", "Together these used 14 vCPU-minutes."]}}